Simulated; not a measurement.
{"material": "P-31m Ta₂N(10-10) on Pnma IrGe(001)", "family": "joints between two conductors", "design": {"substrate": "IrGe", "film": "Ta2N", "fit": 1}, "method": "One abrupt interface between two stoichiometric slabs in vacuum, at 0 K, with the film strained to the substrate. Indices are on the axes of each space group's standard setting. Each crystal was relaxed beforehand in r²SCAN+rVV10 in VASP. The learned potential PET-MAD ranked its faces and endings, and with D3 chose the arrangement, and but for magnetic metals and some other magnets set the film's thinning and inner displacements and each slab's far face, which DFT holds as they are. r²SCAN+rVV10 in our DFT code (PAW, 480 eV, dipole correction) relaxed up to 6 Å on each side of the interface, and the same atoms of each slab alone, for up to three pairs of endings. The values are those of the pair with the highest work of separation less the cost of its two cuts, which is the potential's less what the bare slabs gain in DFT.", "check_against_measurements": {"summary": "The works were compared with published values for 30 pairs. The 6 pairs of solid elements, whose values rest on estimated surface energies, were 0.27 J/m² off (root mean square), but the 24 of a metal on a carbide, nitride or boride, mostly measured as liquid drops and then raised by 28% (the median by which the solid metals' calculated surface energies exceed their liquids' measured surface tensions), were 1.3 J/m² too high on average, and their differences hardly beat predicting none (1.15 against 1.26 J/m²). The work functions of 41 faces, nearly all of elements, were 0.31 eV off, and 0.11 eV too low on average. Works between other compounds, and the distance, are unchecked. About a fifth of the library was added after this comparison: most of its magnets, ordered alloys and semimetals, every crystal of over 24 atoms, and those with Pr, Nd or a noble gas.", "properties": {"work of separation": {"bar": "missed, with an error in a change of 1.18 J/m², against a bar of 0.45 and 1.44 for predicting no change", "least_change_taken_as_resolved": "1.45 J/m²"}, "contact potential": {"bar": "missed, with an error in a change of 0.41 eV, against a bar of 0.30 and 0.82 for predicting no change", "least_change_taken_as_resolved": "0.45 eV"}}}, "warnings": ["Nothing tests how far the two crystals would react in time, or whether this interface could be grown. Other faces, endings or oxygen contents can give very different values."], "substrate": {"formula": "IrGe", "space_group": "Pnma", "lattice_lengths_A": [5.56, 3.551, 6.255], "face": "(001)", "cells_in_the_ending": 1, "outer_planes_before_relaxing": "Ge, Ir at 0.8 Å, Ir at 1.3 Å, Ge at 2.2 Å", "on_the_relaxed_bare_face": "each element's outermost atom lies at a depth of 0.0 Å for Ge and 0.8 Å for Ir", "bare_work_function_eV": 4.75}, "film": {"formula": "Ta2N", "space_group": "P-31m", "lattice_lengths_A": [5.279, 5.279, 4.923], "face": "(10-10)", "cells_in_the_ending": 1, "outer_planes_before_relaxing": "Ta₂N, Ta₂N at 1.5 Å", "on_the_relaxed_bare_face": "each element's outermost atom lies at a depth of 0.0 Å for N and 0.2 Å for Ta", "note": "The lattice lengths are the unstrained crystal's, and the bare levels the strained film's.", "bare_work_function_eV": 4.13}, "fit": "3 cells of Ta₂N(10-10) on 4 of IrGe(001), with [1-213] along [010], in 79.0 Å² and 145 atoms; the film is strained by +4.9% and −3.4% in the plane and −0.5% along its normal", "values": {"work_of_separation_J_per_m2": 3.64, "shortest_distance_across_A": 2.28, "contact_potential_eV": -0.62}, "standard_errors": {}, "definitions": {"work_of_separation_J_per_m2": "The energy to part the interface into two relaxed slabs, with the film still strained.", "shortest_distance_across_A": "The shortest distance between an atom of the substrate and one of the film.", "contact_potential_eV": "The film's work function less the substrate's, on the bare faces that join."}, "search": ["the learned potential PET-MAD, with D3's dispersion, relaxed 32 placings, and has a work of separation of 3.71 J/m² for this one", "IrGe ends, before relaxing and in one cell of its face, in Ge, Ir at 0.8 Å, Ir at 1.3 Å, Ge at 2.2 Å", "Ta₂N ends, before relaxing and in one cell of its face, in Ta₂N, Ta₂N at 1.5 Å"], "other_endings": [], "bonding": "shortest distance across 2.28 Å (N–Ir, the film's atom first); contacts within 1.17 times their covalent radii and 0.7 Å of both atoms' shortest: N–Ir 1.3 per nm² at 2.28 Å, Ta–Ir 10.1 per nm² at 2.50–3.05 Å, Ta–Ge 17.7 per nm² at 2.57–3.17 Å", "structure": {"cell_A": [[-7.102, 0.0, 0.0], [-3.551, -11.12, 0.0], [0.0, 0.0, 38.4]], "symbols": "Ge Ir Ir Ge Ge Ir Ir Ge Ge Ir Ir Ge Ge Ir Ir Ge Ge Ir Ir Ge Ge Ir Ir Ge Ge Ir Ir Ge Ge Ir Ir Ge Ge Ir Ir Ge Ge Ir Ir Ge Ge Ir Ir Ge Ge Ir Ir Ge Ge Ir Ir Ge Ge Ir Ir Ge Ge Ir Ir Ge Ge Ir Ir Ge Ta Ta N Ta Ta N Ta Ta N Ta Ta N Ta Ta N Ta Ta N Ta Ta N Ta Ta N Ta Ta N Ta Ta N Ta Ta N Ta Ta N Ta Ta N Ta Ta N Ta Ta N Ta Ta N Ta Ta N Ta Ta N Ta Ta N Ta Ta N Ta Ta N Ta Ta N Ta Ta N Ta Ta N Ta Ta N Ta Ta N Ta Ta N", "substrate_atoms": 64, "positions_from_the_learned_potential_A": [[-6.21, -3.9, 6.68], [-4.44, -5.54, 7.38], [-4.44, -2.74, 7.82], [-6.21, -1.08, 8.65], [-4.44, -4.47, 9.62], [-6.22, -2.78, 10.43], [-9.77, -11.11, 10.95], [-4.44, -1.72, 11.78], [-6.21, -3.84, 12.75], [-4.44, -5.57, 13.62], [-4.46, -2.8, 14.14], [-6.2, -1.06, 15.02], [-4.44, -4.43, 16.03], [-6.45, -2.81, 16.82], [-9.68, -11.12, 17.36], [-4.41, -1.84, 17.55], [-2.66, -3.9, 6.68], [-7.99, -5.54, 7.38], [-0.89, -2.74, 7.82], [-2.66, -1.08, 8.65], [-7.99, -4.47, 9.62], [-2.66, -2.78, 10.43], [-6.21, -11.11, 10.95], [-0.89, -1.72, 11.78], [-2.66, -3.84, 12.75], [-7.99, -5.57, 13.53], [-7.96, -2.73, 14.04], [-2.68, -1.05, 14.86], [-7.96, -4.44, 15.71], [-2.44, -2.73, 16.61], [-6.31, -11.04, 17.34], [-0.94, -1.45, 18.08], [-6.21, -9.45, 6.68], [-4.44, -11.1, 7.38], [-4.44, -8.3, 7.82], [-6.21, -6.64, 8.65], [-4.44, -10.02, 9.62], [-6.22, -8.34, 10.43], [-6.21, -5.55, 10.95], [-4.44, -7.28, 11.78], [-6.21, -9.4, 12.75], [-4.39, -11.11, 13.62], [-4.45, -8.37, 14.12], [-6.2, -6.72, 14.87], [-4.44, -10.13, 15.94], [-6.06, -8.36, 16.82], [-6.36, -5.57, 17.17], [-4.42, -6.85, 18.03], [-9.76, -9.45, 6.68], [-7.99, -11.1, 7.38], [-7.99, -8.3, 7.82], [-2.66, -6.64, 8.65], [-7.99, -10.02, 9.62], [-2.66, -8.34, 10.43], [-2.66, -5.55, 10.95], [-7.99, -7.28, 11.78], [-9.76, -9.4, 12.75], [-4.48, -0.01, 13.59], [-7.98, -8.34, 14.11], [-2.68, -6.74, 14.83], [-8.0, -9.93, 15.94], [-2.84, -8.37, 16.77], [-2.49, -5.55, 17.08], [-8.01, -7.47, 17.95], [-3.04, -9.05, 31.56], [-5.82, -1.83, 31.55], [-9.77, -11.0, 31.72], [-0.61, -0.19, 30.17], [-8.27, -10.71, 30.18], [-2.66, -7.29, 30.31], [-5.94, -2.07, 28.7], [-2.95, -8.81, 28.71], [-9.77, -11.0, 28.65], [-8.26, -10.68, 27.15], [-0.63, -0.2, 27.15], [-4.44, -9.14, 27.19], [-5.92, -2.02, 25.65], [-2.97, -8.86, 25.65], [-7.99, -9.15, 25.65], [-0.63, -0.2, 24.14], [-8.26, -10.67, 24.14], [-4.45, -1.72, 24.1], [-2.95, -8.82, 22.6], [-5.97, -2.04, 22.59], [-9.76, -10.98, 22.62], [-0.59, -0.11, 21.08], [-8.23, -10.67, 21.12], [-6.19, -10.99, 20.95], [-5.9, -1.86, 19.65], [-2.95, -8.93, 19.48], [-9.68, -10.91, 19.61], [-3.04, -1.63, 31.56], [-2.27, -5.54, 31.55], [-2.67, -3.59, 31.72], [-4.16, -3.89, 30.17], [-1.17, -3.3, 30.18], [-6.21, -11.0, 30.31], [-2.39, -5.78, 28.7], [-2.95, -1.4, 28.71], [-2.67, -3.59, 28.65], [-1.16, -3.26, 27.15], [-4.18, -3.91, 27.15], [-4.44, -1.73, 27.19], [-2.36, -5.73, 25.65], [-2.97, -1.45, 25.65], [-0.89, -1.73, 25.65], [-4.19, -3.9, 24.16], [-1.16, -3.27, 24.16], [-8.0, -5.45, 24.12], [-2.91, -1.39, 22.62], [-2.41, -5.79, 22.63], [-2.68, -3.6, 22.68], [-4.21, -3.91, 21.19], [-1.19, -3.31, 21.17], [-6.25, -3.57, 20.97], [-2.35, -5.58, 19.67], [-3.01, -1.61, 19.69], [-2.72, -3.62, 19.8], [-6.6, -5.34, 31.56], [-5.82, -9.25, 31.55], [-6.22, -7.3, 31.72], [-7.71, -7.6, 30.17], [-4.72, -7.0, 30.18], [-6.21, -3.59, 30.31], [-5.94, -9.48, 28.7], [-6.5, -5.11, 28.71], [-6.22, -7.3, 28.65], [-4.71, -6.97, 27.15], [-7.73, -7.62, 27.15], [-7.99, -5.44, 27.19], [-5.92, -9.43, 25.65], [-6.52, -5.15, 25.65], [-4.44, -5.44, 25.65], [-7.72, -7.62, 24.15], [-4.71, -6.97, 24.15], [-4.44, -9.14, 24.11], [-6.51, -5.12, 22.6], [-5.93, -9.49, 22.58], [-6.22, -7.31, 22.64], [-7.76, -7.69, 21.12], [-4.69, -6.98, 21.13], [-2.67, -7.31, 21.02], [-5.88, -9.29, 19.45], [-6.59, -5.32, 19.68], [-6.23, -7.32, 19.86]], "relaxed_positions_A": [[-6.21, -3.9, 6.68], [-4.44, -5.54, 7.38], [-4.44, -2.74, 7.82], [-6.21, -1.08, 8.65], [-4.44, -4.47, 9.62], [-6.22, -2.78, 10.43], [-9.77, -11.11, 10.95], [-4.44, -1.72, 11.78], [-6.21, -3.84, 12.75], [-4.44, -5.56, 13.64], [-4.45, -2.81, 14.13], [-6.23, -1.06, 14.99], [-4.42, -4.43, 16.03], [-6.42, -2.79, 16.8], [-9.79, -11.12, 17.36], [-4.4, -1.75, 17.51], [-2.66, -3.9, 6.68], [-7.99, -5.54, 7.38], [-0.89, -2.74, 7.82], [-2.66, -1.08, 8.65], [-7.99, -4.47, 9.62], [-2.66, -2.78, 10.43], [-6.21, -11.11, 10.95], [-0.89, -1.72, 11.78], [-2.66, -3.84, 12.75], [-8.0, -5.58, 13.58], [-7.97, -2.75, 14.03], [-2.66, -1.02, 14.86], [-7.94, -4.42, 15.72], [-2.48, -2.76, 16.57], [-6.24, -11.03, 17.37], [-0.97, -1.58, 18.07], [-6.21, -9.45, 6.68], [-4.44, -11.1, 7.38], [-4.44, -8.3, 7.82], [-6.21, -6.64, 8.65], [-4.44, -10.02, 9.62], [-6.22, -8.34, 10.43], [-6.21, -5.55, 10.95], [-4.44, -7.28, 11.78], [-6.21, -9.4, 12.75], [-4.4, -11.11, 13.56], [-4.44, -8.37, 14.11], [-6.2, -6.75, 14.85], [-4.46, -10.13, 15.88], [-6.04, -8.35, 16.82], [-6.35, -5.55, 17.15], [-4.42, -6.88, 18.03], [-9.76, -9.45, 6.68], [-7.99, -11.1, 7.38], [-7.99, -8.3, 7.82], [-2.66, -6.64, 8.65], [-7.99, -10.02, 9.62], [-2.66, -8.34, 10.43], [-2.66, -5.55, 10.95], [-7.99, -7.28, 11.78], [-9.76, -9.4, 12.75], [-4.48, -0.02, 13.61], [-7.99, -8.37, 14.12], [-2.68, -6.76, 14.84], [-7.99, -9.95, 15.99], [-2.85, -8.4, 16.8], [-2.47, -5.56, 17.09], [-8.0, -7.49, 17.95], [-3.04, -9.03, 31.57], [-5.82, -1.82, 31.56], [-9.77, -10.98, 31.73], [-0.61, -0.17, 30.18], [-8.27, -10.69, 30.19], [-2.66, -7.28, 30.32], [-5.94, -2.05, 28.71], [-2.95, -8.8, 28.72], [-9.77, -10.98, 28.66], [-8.26, -10.66, 27.16], [-0.63, -0.18, 27.16], [-4.44, -9.13, 27.2], [-5.91, -2.0, 25.66], [-2.97, -8.84, 25.66], [-7.99, -9.13, 25.66], [-0.63, -0.17, 24.14], [-8.25, -10.67, 24.13], [-4.45, -1.71, 24.09], [-2.94, -8.81, 22.57], [-5.99, -2.02, 22.61], [-9.75, -10.97, 22.63], [-0.58, -0.12, 21.09], [-8.23, -10.64, 21.1], [-6.18, -10.96, 20.98], [-5.85, -1.86, 19.65], [-2.99, -8.96, 19.47], [-9.7, -10.93, 19.63], [-3.04, -1.61, 31.57], [-2.27, -5.52, 31.56], [-2.67, -3.57, 31.73], [-4.16, -3.87, 30.18], [-1.17, -3.28, 30.19], [-6.21, -10.98, 30.32], [-2.39, -5.76, 28.71], [-2.95, -1.38, 28.72], [-2.67, -3.57, 28.66], [-1.16, -3.24, 27.16], [-4.18, -3.89, 27.16], [-4.44, -1.71, 27.2], [-2.36, -5.71, 25.66], [-2.97, -1.43, 25.66], [-0.89, -1.72, 25.66], [-4.19, -3.88, 24.16], [-1.15, -3.26, 24.16], [-8.0, -5.43, 24.11], [-2.89, -1.39, 22.63], [-2.41, -5.76, 22.61], [-2.68, -3.58, 22.67], [-4.21, -3.9, 21.17], [-1.21, -3.27, 21.14], [-6.25, -3.56, 20.95], [-2.33, -5.54, 19.6], [-3.05, -1.55, 19.68], [-2.73, -3.6, 19.8], [-6.59, -5.32, 31.57], [-5.82, -9.23, 31.56], [-6.22, -7.28, 31.73], [-7.71, -7.58, 30.18], [-4.72, -6.99, 30.19], [-6.21, -3.57, 30.32], [-5.94, -9.47, 28.71], [-6.5, -5.09, 28.72], [-6.22, -7.28, 28.66], [-4.71, -6.95, 27.16], [-7.73, -7.6, 27.16], [-7.99, -5.42, 27.2], [-5.91, -9.42, 25.66], [-6.52, -5.14, 25.66], [-4.44, -5.42, 25.66], [-7.74, -7.6, 24.13], [-4.69, -6.96, 24.13], [-4.43, -9.12, 24.1], [-6.49, -5.12, 22.6], [-5.93, -9.44, 22.58], [-6.22, -7.28, 22.63], [-7.74, -7.65, 21.08], [-4.69, -6.93, 21.08], [-2.66, -7.28, 20.99], [-5.86, -9.28, 19.45], [-6.61, -5.29, 19.62], [-6.22, -7.28, 19.84]], "largest_force_eV_per_A": 0.066}, "run_times": ["structure search with the learned potential PET-MAD and D3 (145 atoms): 180 s on 16 vCPUs (Intel Xeon).", "r²SCAN+rVV10 relaxation of a slab in our DFT code, 3 runs (64 to 145 atoms): 134 to 523 s each on 16 vCPUs (AMD EPYC, Intel Xeon).", "r²SCAN+rVV10 single point of a slab in our DFT code (145 atoms): 305 s on 60 vCPUs (Intel Xeon).", "r²SCAN+rVV10 single point of a slab in our DFT code, 2 runs (64 to 81 atoms): 136 to 188 s each on 16 vCPUs (Intel Xeon)."]}